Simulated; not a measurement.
{"series": "Cu on B's site in cubic BN, at each charge, as a scatterer of heat", "what_changes": "the charge", "about": "These values are gathered from the members' own records, and the series may have further members that aren't given here. A pair of members is compared in the methods that have both. The methods disagree on it if two put it in opposite orders, each by more than any stated margin, and it's otherwise too close to tell if one is within that margin. Signs are counted likewise. A percentage is null where the mean size is within the margin. Agreement between methods doesn't show that they're right.", "quantities": [{"quantity": "the thermal resistivity that 1e20 defects per cm³ add at 300 K, in m K/kW", "methods_and_checks": ["Each value is from VASP's force constants in that method, our T-matrix for one defect, and phono3py's Boltzmann equation, with our own sum over the three lowest branches. HSE06 and PBEsol take part of their force constants from r²SCAN, so the three aren't independent. Scattering by free carriers is left out, and for dopants that give them the measured added resistivity is typically four times r²SCAN's. For other impurities r²SCAN's is typically off by a factor of 1.6, either way. Both missed our pass mark of 1.5. Defects nearly always lower the conductivity, so the tally of signs says little here."], "members": [{"member": "a charge of −1", "note": "It's rough in r²SCAN and HSE06, for a reason that its own record gives.", "r²SCAN": 2.67, "HSE06": 2.82}, {"member": "a charge of −2", "r²SCAN": 1.89, "HSE06": 1.76, "PBEsol": 1.85}], "agreement": {"all methods": {"on_each_member's_sign": {"agree": 2, "disagree": 0}, "on_each_pair's_order": {"agree": 1, "disagree": 0}}, "HSE06 against r²SCAN": {"on_each_member's_sign": {"agree": 2, "disagree": 0}, "on_each_pair's_order": {"agree": 1, "disagree": 0}, "mean_difference": 0.01, "mean_absolute_difference_as_percent_of_the_mean_size": 6.1, "mean_absolute_difference_in_changes_between_members_as_percent_of_their_mean_size": 35.9}}}, {"quantity": "the fall in the conductivity, as a mean over directions, at 300 K with 1e20 defects per cm³, in per cent", "methods_and_checks": ["Each value is from VASP's force constants in that method, our T-matrix for one defect, and phono3py's Boltzmann equation, with our own sum over the three lowest branches. HSE06 and PBEsol take part of their force constants from r²SCAN, so the three aren't independent. Scattering by free carriers is left out, and for dopants that give them the measured added resistivity is typically four times r²SCAN's. For other impurities r²SCAN's is typically off by a factor of 1.6, either way. Both missed our pass mark of 1.5. Defects nearly always lower the conductivity, so the tally of signs says little here."], "members": [{"member": "a charge of −1", "note": "It's rough in r²SCAN and HSE06, for a reason that its own record gives.", "r²SCAN": 67.8, "HSE06": 71.3}, {"member": "a charge of −2", "r²SCAN": 59.9, "HSE06": 60.8, "PBEsol": 60.9}], "agreement": {"margin": 1.0, "all methods": {"on_each_member's_sign": {"agree": 2, "disagree": 0}, "on_each_pair's_order": {"agree": 1, "disagree": 0}}, "HSE06 against r²SCAN": {"on_each_member's_sign": {"agree": 2, "disagree": 0}, "on_each_pair's_order": {"agree": 1, "disagree": 0}, "mean_difference": 2.2, "mean_absolute_difference_as_percent_of_the_mean_size": 3.4, "mean_absolute_difference_in_changes_between_members_as_percent_of_their_mean_size": 32.9}}}, {"quantity": "the guest's mean stiffness against being moved alone, as a change in per cent from that of the atom that it replaces", "methods_and_checks": ["Each value is from VASP's force constants in that method, our T-matrix for one defect, and phono3py's Boltzmann equation, with our own sum over the three lowest branches. HSE06 and PBEsol take part of their force constants from r²SCAN, so the three aren't independent. Scattering by free carriers is left out, and for dopants that give them the measured added resistivity is typically four times r²SCAN's. For other impurities r²SCAN's is typically off by a factor of 1.6, either way. Both missed our pass mark of 1.5."], "members": [{"member": "a charge of −1", "note": "It's rough in r²SCAN and HSE06, for a reason that its own record gives.", "r²SCAN": -19.0, "HSE06": -21.0}, {"member": "a charge of −2", "r²SCAN": -28.0, "HSE06": -31.0, "PBEsol": -29.0}], "agreement": {"margin": 2.0, "all methods": {"on_each_member's_sign": {"agree": 2, "disagree": 0}, "on_each_pair's_order": {"agree": 1, "disagree": 0}}, "HSE06 against r²SCAN": {"on_each_member's_sign": {"agree": 2, "disagree": 0}, "on_each_pair's_order": {"agree": 1, "disagree": 0}, "mean_difference": -2.5, "mean_absolute_difference_as_percent_of_the_mean_size": 10.6, "mean_absolute_difference_in_changes_between_members_as_percent_of_their_mean_size": 11.1}}}]}